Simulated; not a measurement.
{"formula": "SrP2", "space_group": "P2_1/c", "property": "point defect", "of": {"defect": "Se on P's site", "site": ["P", "4e", 0.2912, 0.6319, 0.9345]}, "method": {"name": "r²SCAN supercell at one k-point, searched from several starting structures in PBEsol, corrected for its size, and set against HSE06's band edges", "program": "VASP 6.6.1, with our DFT code for the band edges and the permittivity, and pydefect 0.10.1 for the correction", "known_error": "Twenty donors' levels were 0.15 eV from measured ones on average, but the seven deeper than 0.1 eV were 0.4 off and the worst 1.4; formation energies were 0.5 eV off for Schottky and Frenkel pairs, nearly all in halides, and a like calculation of neutral oxygen vacancies was 0.8 eV off."}, "notes": ["Only the nearest neighbours are listed, so longer bonds may be left out."], "caution": "Some of these results are doubtful; see the notes after them.", "values": {"host_band_gap_eV": 1.45, "stable_charges": null, "transition_levels": [{"charges": "+1/0", "above_valence_band_eV": null, "below_conduction_band_eV": null}, {"charges": "0/-1", "above_valence_band_eV": null, "below_conduction_band_eV": null}], "formation_energy_with_fermi_level_at_valence_band_top_eV": {"+1": 1.62, "0": null, "-1": 3.16}, "formation_energy_with_fermi_level_in_mid_gap_eV": null, "growth_for_these_energies": {"favours_the_defect": "most", "chemical_potentials_from_elements_at_0_K_eV": {"Se": -2.43, "P": -0.27}, "in_equilibrium_with": ["solid SrP₃ from the Materials Project", "solid SrSe from the Materials Project"]}, "unpaired_electrons": {"+1": 0, "0": 1, "-1": 0}}, "structure": {"cell": {"a": 6.152, "b": 11.947, "c": 7.499, "beta": 126.8}, "sites": [["Sr", "2a", 0, 0, 0], ["Sr", "4e", 0.2907, 0.1667, 0.6869], ["P", "4e", 0.1609, 0.6932, 0.3326], ["P", "4e", 0.2912, 0.6319, 0.9345], ["P", "4e", 0.4309, 0.6017, 0.2831]], "relaxed_in": "r²SCAN", "starting_structure": "a calculated one from the Materials Project"}, "ground_state": {"method": "r²SCAN", "program": "our DFT code", "energy_above_hull_meV_per_atom": 0, "magnetic_order": "none"}, "notes_on_the_results": {"notes": ["Charges from +1 to −1 were calculated, in a supercell of 54 atoms whose images lie 9.9 Å apart. There, at one mean-value k-point, away from Γ, VASP relaxed eleven defect structures with PBEsol, and then, with r²SCAN, the best at each charge that the defect held. A relaxation stops, often at its first step in the second functional, once it is predicted to gain under 4 meV more in the first or 8 meV in the second, and that gain is counted. One that runs out of steps may have up to 50 meV left. The size correction (after Kumagai and Oba) uses a static permittivity of 13.2 to 17.2 by axis. Of three sites it is on the one that is lowest at a charge of +1, by 0.11 and 0.23 eV in PBEsol. Its other charges were started only there, and on another site its levels may differ.", "Aligned by the mean electrostatic potential, HSE06's valence-band top lies 0.29 eV below r²SCAN's, and its conduction-band bottom 0.11 eV above r²SCAN's, whose gap is 1.05 eV with the supercell's settings. Unless it is said below, a deep level stays put while those edges move, so its depth changes by that edge's shift.", "The charges' crossing (+1/−1) lies 0.77 eV above the valence-band top.", "At a charge of +1, it has 2 P at 2.36 to 2.44 Å, where P had 2 P at 2.21 to 2.24 Å. At a charge of −1, it has 1 P at 2.33 Å, where P had 2 P at 2.21 to 2.24 Å (of which 1 P is now 3.27 Å away), and lies 0.3 Å off the site, and one P atom has moved 0.9 Å away from the defect's site. At a charge of 0 the defect has the localised electron. 33% of its orbital is on one P, with 16% on one Se and 10% on another P nearby. The first P's bond to P, of 2.14 Å, shortens by 0.02 Å, and its bond to Se, of 2.36 Å, lengthens by 0.67 Å. The angle between those two bonds closes from 109° to 99°. A bond breaks between one P and one Se, which part from 2.36 to 3.03 Å.", "The following capture's numbers are only for information, and aren't settled, since the energy of one of its two charges isn't. At a charge of 0 the defect can capture a hole from the valence-band top, which frees 0.71 eV. The atoms then move, by 5.4 amu^½ Å in mass-weighted distance, and give 0.53 eV to phonons, so the emission peaks at 0.18 eV. Of that relaxation, 0.06 eV is the correction for the cell's size, mostly for the ions' polarisation beyond it. The motion and its forces are only those within the cell. By the forces that set off that motion, the phonons' mean energy is 16 meV, and so the Huang–Rhys factor is 34. That makes the band 0.21 eV wide at half its height in the cold, and 0.39 eV at 300 K. The two states' parabolas cross 0.02 eV up, which is the classical barrier to capture without light. Any error in HSE06's gap passes into these energies.", "Not every starting structure settled in the search for a distortion that traps an electron at a charge of +1, so a lower state at a charge of 0 may have been missed.", "At a charge of 0 the electron is loosely trapped. In our tests such ones came out up to 1.1 eV deeper than in HSE06, so that charge's energy and levels aren't settled. That charge may be the lowest in mid-gap, so the energy there isn't settled.", "These numbers aren't settled, and are only for information. The charges that came out stable are +1, 0 and −1. With the Fermi level at the valence-band top, the formation energy came out at 2.33 eV at a charge of 0. A localised carrier's energy is from an orbital of the distorted cell without it, and moves with its band edge from r²SCAN to HSE06. Counted from the valence-band top, the runs put the level (+1/0) at 0.71 eV and the level (0/−1) at 0.83 eV. In mid-gap the formation energy came out at 2.33 eV.", "The remaining notes are on the crystal's structure and ground state.", "At its size, the gap in r²SCAN is typically 20 to 40% too narrow, by our tests, and can be under half the real one."]}, "run_times": {"this_property": ["Our DFT code, r²SCAN single point (18 atoms, 20 k-points): 11 s on 4 vCPUs (AMD EPYC).", "Our DFT code, HSE06 single point with band energies (18 atoms, 40 k-points, bands at 5 k-points): 1.8 min on 32 vCPUs (AMD EPYC).", "Our DFT code, r²SCAN single point with band energies (18 atoms, 48 k-points, bands at 4 k-points): 16 s on 4 vCPUs (AMD EPYC).", "Our DFT code, r²SCAN DFPT Γ-point phonons, permittivity and Born charges with their ground state (18 atoms, 60 k-points, further k-points of its own for the field's response): 1.9 min on 16 vCPUs (AMD EPYC).", "pydefect, finite-size charge corrections, 15 runs: 2 to 4 s each on 4 vCPUs, summing to 40 s.", "Its runs, timed or not, include those on the perfect crystal, and any on an element, but not those behind its hull of competing phases."]}}